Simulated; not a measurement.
{"formula": "Sc4ZnC2Bi", "space_group": "P-6m2", "property": "relaxed structure and formation energy", "method": {"name": "r²SCAN", "program": "dft", "known_error": "On alloys and other crystals with few anions or none in our tests, it missed measured formation enthalpies by 0.05 eV per atom and volumes by 1.5% on average. Its competing phases and elements may have used any of our builds. Put on one zero, their energies agreed within 0.13 meV per atom in nine of ten, but about one magnetic run in fifty ended in another state."}, "notes": ["A learned potential took the relaxation's first steps, and DFT finished it. No distortion of lower symmetry was looked for, except any that an order of spins or orbitals brings, so the crystal may be unstable against one.", "The values with spin–orbit coupling rest on a further run, with no atom moved and the spins started along c. All the others leave it out.", "The hull is built from a list of measured and predicted phases of these elements, in the same method. Most of those were relaxed by a learned potential and then loosely by DFT, which in a few left the potential's cell as it was.", "In our tests the cohesive energies of 22 transition metals missed by 0.4 eV per atom on average, and a compound carries its elements' errors in proportion.", "Without spin–orbit coupling, which lowers free atoms of Tl, Pb, Bi and Po, the cohesive energy is too high.", "The states at the Fermi level are averaged over about 0.1 eV.", "A label such as Sc1 counts that element's sites, in the structure's order.", "Our list of phases has no other structure of this formula, so none was compared.", "r²SCAN can give a metal moments that are too large, or that the real one lacks, and can choose the wrong order."], "caution": "Some of these results are doubtful; see the notes after them.", "values": {"formation_energy_eV_per_atom": -0.607, "energy_above_hull_meV_per_atom": 80, "cohesive_energy_eV_per_atom": 4.99, "band_gap_eV": 0.0, "states_at_fermi_level_per_eV_per_atom": 0.43, "unenhanced_sommerfeld_coefficient_mJ_per_K2_per_mol_of_atoms": 1.01, "density_g_per_cm3": 5.54, "volume_Å3_per_atom": 17.93, "magnetic_order": "antiferromagnetic", "kind_of_order_is_decided_in_this_method": false, "net_moment_μB_per_formula_unit": 0.0, "formation_energy_with_spin_orbit_eV_per_atom": -0.6, "band_gap_with_spin_orbit_eV": 0.0, "states_at_fermi_level_with_spin_orbit_per_eV_per_atom": 0.44, "dimensions_of_bonding": 3, "is_polar": false, "nearest_neighbours_Å": {"Sc–C": 2.28, "Sc–Zn": 2.98, "Sc–Bi": 3.19}, "neighbours": {"Sc1": "3 C at 2.28 Å, 9 Sc (3 at 3.09 and 6 at 3.40 Å) and 3 Bi at 3.19 Å", "Sc2": "3 C at 2.32 Å, 3 Zn at 2.98 Å and 9 Sc (3 at 3.09 and 6 at 3.40 Å)", "Zn": "6 Sc at 2.98 Å", "C": "6 Sc (3 at 2.28 and 3 at 2.32 Å) [CSc₆ octahedron, angles 85 to 97°]", "Bi": "6 Sc at 3.19 Å and 6 Bi at 3.40 Å [anticuboctahedron]"}, "shortest_distances_of_other_pairs_Å": {"Zn–Zn": 3.4}, "lowest_mixture_of_other_formulas": [{"formula": "Sc2CBi", "space_group": "P6_3/mmc", "share_of_atoms": 0.444, "formation_energy_eV_per_atom": -0.779, "structure_is_from": "OQMD"}, {"formula": "Sc3Zn3C", "space_group": "Fd-3m", "share_of_atoms": 0.292, "formation_energy_eV_per_atom": -0.561, "structure_is_from": "Alexandria"}, {"formula": "Sc4C3", "space_group": "I-43d", "share_of_atoms": 0.194, "formation_energy_eV_per_atom": -0.641, "structure_is_from": "the Materials Project"}, {"formula": "Sc3CBi", "space_group": "Pm-3m", "share_of_atoms": 0.069, "formation_energy_eV_per_atom": -0.765, "structure_is_from": "OQMD"}], "energy_above_that_mixture_meV_per_atom": 80}, "structure": {"cell": {"a": 3.403, "c": 14.304}, "sites": [["Sc", "2g", 0, 0, 0.3242], ["Sc", "2h", "1/3", "2/3", 0.157], ["Zn", "1a", 0, 0, 0], ["C", "2i", "2/3", "1/3", 0.2437], ["Bi", "1d", "1/3", "2/3", 0.5]], "relaxed_in": "r²SCAN", "before_relaxation": {"source": "a calculated one from the Open Quantum Materials Database", "space_group": "P-6m2", "cell": {"a": 3.386, "c": 14.642}, "sites": [["Sc", "2g", 0, 0, 0.3259], ["Sc", "2h", "1/3", "2/3", 0.1608], ["Zn", "1a", 0, 0, 0], ["C", "2i", "2/3", "1/3", 0.2474], ["Bi", "1d", "1/3", "2/3", 0.5]]}}, "notes_on_the_results": {"notes": ["Through its 3 C, each Sc shares edges with 3 Sc, and corners with 9 Sc (Sc–C–Sc 94 to 178°). That count leaves out Zn and Bi.", "The formation energy is relative to hcp Sc (ferromagnetic in r²SCAN, unlike the real metal; the moments lower that metal by about 40 meV per Sc atom), hcp Zn, graphite and rhombohedral Bi.", "The magnetic order is undecided, since the lowest states are too close to rank with confidence."]}, "run_times": {"relaxation_and_ground_state": ["The learned potential PET-MAD, first guess at the structure, which DFT may not use (8 atoms): 13 s on 4 vCPUs (AMD EPYC).", "r²SCAN single point, 6 runs: from 9 s (8 atoms, 300 k-points, light settings) to 51 s (8 atoms, 900 k-points, spin-polarised) on 4 vCPUs (AMD EPYC), summing to 2.5 min.", "r²SCAN single point, 3 runs (16 atoms, spin-polarised): from 17 s (150 k-points, light settings) to 25 s (450 k-points) on 16 vCPUs (AMD EPYC), summing to 66 s.", "r²SCAN relaxation (8 atoms, 363 k-points, spin-polarised, 5 steps): 14 s on 16 vCPUs (AMD EPYC).", "r²SCAN single point with band energies (16 atoms, 450 k-points, bands at 104 k-points, spin-polarised): 40 s on 16 vCPUs (AMD EPYC).", "r²SCAN single point with density of states (16 atoms, 81 k-points, 648-point k-mesh for the density of states, spin-polarised): 21 s on 16 vCPUs (AMD EPYC).", "r²SCAN+SOC single point with density of states (16 atoms, 81 k-points, 648-point k-mesh for the density of states): 56 s on 16 vCPUs (AMD EPYC).", "Together these used 63 vCPU-minutes."]}}